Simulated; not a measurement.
{"step": "SiH3I* → SiH3* + I*", "face": "NiSi(010)", "about": "Part of a network of reactions for the thermal atomic layer deposition of NiSi on itself. The slab was cut from the crystal at rev-vdW-DF2's lattice (a = 5.156, b = 3.364, c = 5.600 Å), and is 6.7 Å thick, with its lowest 40% of atoms held and Ni and Si outermost. In rev-vdW-DF2 its surface energy is 16% above that of the lowest face that was tried, (111), at chemical potentials midway between those of the film's equilibria with its two neighbouring solids. In rev-vdW-DF2's tests of this slab with Cl, CO and an adatom, a finer k-mesh than the energies' moved an energy of adsorption by up to 0.01 eV (0.9%), a wider cell (where the site was the same) by 0.05 eV (3.9%), and more held layers by 0.03 eV (2.3%), where the percentages are of those energies' mean size. Large adsorbates in the wide cell also shift the top atoms sideways, by up to 0.5 Å, which those tests don't cover. ", "method": "Plane-wave PAW DFT in our DFT code. rev-vdW-DF2 made the structures and vibrations, from starts that learned potentials proposed, and r²SCAN+rVV10, optB88-vdW and RPBE are single points on those structures. optB88-vdW is close kin to rev-vdW-DF2, so their agreement shows little, and RPBE has no dispersion, so it binds large fragments too weakly. A star marks what is adsorbed. Each fragment is alone in its cell on a clean face, where a film that grows is crowded and rough. Energies are electronic, with no zero-point energy unless they say so. The slab is Ni40Si40, with its lowest 32 atoms held, in a cell of 1.16 nm² by 22.5 Å, with a dipole correction. Its k-mesh is 2×2 shifted for structures and 3×3 shifted for energies, which are extrapolated from a Gaussian smearing of 0.2 eV. Each energy had a search for lower electronic states. rev-vdW-DF2's also tested for a magnet, and the other methods have spin only where it found one. Wavenumbers are with the slab held still, so by the reduced mass the stretch of a bond to one of its atoms is too low, by up to about half where that atom is much the lighter. Reactants and products are each at their lowest found, and apart, from runs that aren't among those timed here. For a metal complex that any cycle doses, a whole silane, H2, O2, O3 and N2O, that is only among the forms in which it lands from the gas. Free molecules and solids were relaxed in rev-vdW-DF2 too, in cells and meshes of their own, and each method has one cutoff for them and the slab. Atoms count as bonded within 1.22 times the sum of their covalent radii plus 0.1 Å, and hollows of different stacking aren't told apart.", "search": "The learned potential PET-MAD began 18 scans and 40 guesses with the bonds half made, and refined the lowest, which it also tried at 24 other places. Another learned potential climbed from 32 copies of the lowest tops. DFT tried 2 of the lowest paths, and a lower one may exist. Moves between sites and conformers are taken to be faster than the step. One calculator jumped between all these structures, which is the likely cause of any warning on its trajectory's energy.", "known_errors": ["Against 15 barriers of small molecules on Ru, Rh, Ir and NiAl, derived from measurements (three are those of functionals that match molecular beams, one of them RPBE), the mean absolute error was 0.41 eV (46% of the mean size) in rev-vdW-DF2, 0.50 (55%) in r²SCAN+rVV10, 0.35 (39%) in optB88-vdW and 0.16 (18%) in RPBE. On average rev-vdW-DF2 put the 7 from the gas 0.56 eV (77%) too low, the 5 splittings on the surface 0.29 eV (31%) too low and the 3 recombinations 0.28 eV (22%) too high. In rev-vdW-DF2, 29 differences between them of over 0.2 eV (0.87 on average) were 58% off, and 86% had the right sign. So rev-vdW-DF2 missed our pass mark (0.2 eV and 25%, with differences under 50% off and 85% right in sign). RPBE met it. Trends between faces are barely tested. No measured case had a halogen, a precursor or a large ligand, or was on Mo or a silicide.", "A random 162 steps were searched again on PET-MAD alone, about three times as hard and from another seed. In rev-vdW-DF2 its top was over 0.1 eV lower (about 14% of a typical barrier) in 24, and that much higher in 11. Only 10 of the lower ones were converged saddles that lead to the products, and those were at most 0.5 eV lower.", "As a test of the program alone, VASP made r²SCAN+rVV10 single points on the same structures for 1099 steps of smaller fragments without spin. Its barriers differed from our DFT code's by a mean 0.004 eV (0.6% of their mean size), and by at most 0.03."], "outcome": "The top is a saddle that was converged on DFT's forces, with a negative curvature along its mode. DFT relaxations from its two sides gave the structures before and after it. Those could stop at 0.05 eV/Å, so either may be a shelf and no true minimum.", "top_above_the_reactants_eV": {"rev-vdW-DF2": 0.03, "r²SCAN+rVV10": -0.01, "optB88-vdW": 0.04, "RPBE": 0.05, "range": "0.06 eV, of values near zero (0.05 eV without RPBE)"}, "top_above_the_free_molecule_eV": {"rev-vdW-DF2": -1.14, "r²SCAN+rVV10": -1.37, "optB88-vdW": -1.0, "RPBE": -0.19, "range": "1.18 eV, 128% of their mean size (0.37 eV without RPBE)", "signs": "agree"}, "reaction_energy_eV": {"rev-vdW-DF2": -0.63, "r²SCAN+rVV10": -0.69, "optB88-vdW": -0.68, "RPBE": -0.62, "range": "0.07 eV, 11% of their mean size (0.06 eV without RPBE)", "signs": "agree"}, "rates": {"about": "By transition-state theory, at kT/h over the highest in free energy of the top and the two sides, with no tunnelling, diffusion or count of equivalent paths. Where two fragments meet, a constant is per site, and is to be multiplied by both coverages. The adsorbate's atoms vibrate harmonically on a rigid slab, with imaginary modes and those under 50 cm⁻¹ raised to that, which understates the entropy of what is loosely bound.", "°C": [200, 300, 400], "forward": {"rev-vdW-DF2_zero_point_change_to_the_top_eV": -0.02, "rev-vdW-DF2_prefactor_over_the_top_at_300_°C_per_s": "3.4e+12", "log10_rate_constant_per_s": {"rev-vdW-DF2": [12.4, 12.5, 12.5], "r²SCAN+rVV10": [12.8, 12.7, 12.7], "optB88-vdW": [12.3, 12.4, 12.4], "RPBE": [12.1, 12.2, 12.3], "range": [0.7, 0.5, 0.4], "range_without_RPBE": [0.5, 0.3, 0.3]}}, "backward": {"rev-vdW-DF2_zero_point_change_to_the_top_eV": -0.03, "rev-vdW-DF2_prefactor_over_the_top_at_300_°C_per_s": "1.3e+12", "log10_rate_constant_per_s": {"rev-vdW-DF2": [5.4, 6.6, 7.4], "r²SCAN+rVV10": [5.1, 6.3, 7.2], "optB88-vdW": [4.8, 6.1, 7.0], "RPBE": [5.3, 6.5, 7.3], "range": [0.6, 0.5, 0.4], "range_without_RPBE": [0.6, 0.5, 0.4]}}, "from_the_gas": {"about": "Of an ideal gas that is trapped at every collision, and then either leaves or takes this step, on 15 sites a nm².", "collisions_per_site_and_s_at_10_Pa": [6400.0, 5800.0, 5400.0], "log10_chance_per_collision": {"rev-vdW-DF2": [0.0, 0.0, 0.0], "r²SCAN+rVV10": [0.0, 0.0, 0.0], "optB88-vdW": [0.0, 0.0, 0.0], "RPBE": [-2.3, -2.6, -2.8], "range": [2.3, 2.6, 2.8], "range_without_RPBE": [0.0, 0.0, 0.0]}}}, "in_rev-vdW-DF2": {"apart": {"SiH3I*": "Si to 2 Ni; H to 1 Ni (×2); I to 1 Si", "I*": "I to 1 Ni and 2 Si", "SiH3*": "Si to 1 Ni and 1 Si; H to 1 Ni"}, "along_the_path": {"before": {"eV_against_the_top_on_the_structures_mesh": -0.03, "parting_Si1–I5_Å": 2.6, "bonded": "Si to 2 Ni; H to 1 Ni (×2); I to 1 Si"}, "top": {"eV_against_the_top_on_the_structures_mesh": 0.0, "parting_Si1–I5_Å": 2.85, "bonded": "Si to 2 Ni and 1 Si; H to 1 Ni (×2); I to 1 Si"}, "after": {"eV_against_the_top_on_the_structures_mesh": -0.48, "parting_Si1–I5_Å": 4.45, "bonded": "Si to 2 Ni and 1 Si; H to 1 Ni (×2); I to 1 Ni and 1 Si"}}, "at_the_top": {"bonds_to_the_slab_Å": {"Si1–Ni(s)": [2.23, 2.29], "Si1–Si(s)": [2.67], "H3–Ni(s)": [1.61], "H4–Ni(s)": [1.66], "I5–Si(s)": [2.73]}, "own_bonds_Å": {"Si1–H2": 1.49, "Si1–H3": 1.71, "Si1–H4": 1.64, "Si1–I5": 2.85}, "bader_charge_e": -0.12, "bader_charges_e": {"Si1": 1.79, "H2": -0.61, "H3": -0.42, "H4": -0.51, "I5": -0.37}, "work_function_eV": {"clean": 5.01, "with_it": 4.73}, "d_band_centre_of_the_bonded_atoms_when_clean_eV": -1.77, "largest_move_of_a_slab_atom_Å": 0.26, "wavenumbers_cm-1": "76i 38 57 107 198 302 437 505 551 655 988 1178 1480 1518 2173", "structure_Å": "Si1 0.00 0.00 1.85; H2 0.65 -0.20 3.18; H3 0.58 1.56 1.48; H4 -0.90 -1.35 1.68; I5 -2.41 1.37 2.54; Si(s) 1.89 -0.63 0.08; Ni(s) -0.40 -1.43 0.11; Ni(s) 0.28 1.14 -0.04; Si(s) -1.88 2.03 -0.06"}}, "doubts": ["Some of these results are doubtful; see the notes after them."], "notes_on_the_results": {"doubts": ["SiH3* has a pose 0.10 eV lower in rev-vdW-DF2 that counts as broken, though its Si–H distance is only 2.08 Å, so its energy depends on where a bond is taken to end.", "On PET-MAD the molecule broke as it landed in 13 of 40 tries, so it probably also has a faster way to split than this one."]}, "run_times": ["a search for a fragment's poses with the learned potential PET-MAD (85 atoms): 302 s on 16 vCPUs (AMD EPYC).", "a search for a step's saddles with the learned potential PET-MAD (85 atoms): 760 s on 16 vCPUs (Intel Xeon).", "rev-vdW-DF2 search for a saddle and its ends in our DFT code, with the learned potential PET-MAD choosing the steps (85 atoms): 764 s on 16 vCPUs (Intel Xeon).", "rev-vdW-DF2 relaxation of a slab in our DFT code (80 atoms): 40 s on 16 vCPUs (Intel Xeon).", "rev-vdW-DF2 single point on a slab in our DFT code, with a search for lower electronic states, 3 runs (80 to 85 atoms): 25 to 352 s each on 16 vCPUs (AMD EPYC, Intel Xeon).", "r²SCAN+rVV10 single point on a slab in our DFT code, with a search for lower electronic states, 2 runs (80 to 85 atoms): 243 to 296 s each on 16 vCPUs (Intel Xeon).", "optB88-vdW single point on a slab in our DFT code, with a search for lower electronic states, 2 runs (80 to 85 atoms): 48 to 53 s each on 16 vCPUs (AMD EPYC, Intel Xeon).", "RPBE single point on a slab in our DFT code, with a search for lower electronic states, 2 runs (80 to 85 atoms): 28 to 64 s each on 16 vCPUs (AMD EPYC).", "searches for saddles and their ends with a learned potential, and not DFT (85 atoms): 25 s on one shared H100.", "rev-vdW-DF2 force constants of an adsorbate by finite differences in our DFT code (85 atoms): 382 s on 16 vCPUs (AMD EPYC)."]}